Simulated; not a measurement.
{"property": "XPS core-level shifts at a defect", "host": "monoclinic HfO₂", "formula": "HfO2", "space_group": "P2_1/c", "defect": "Zr on a site of Hf next to an interstitial O", "symbol": "Zr_Hf–O_i(+2)", "charge": 2, "series": ["Core-level shifts of Zr in monoclinic HfO₂", "Core-level shifts of the host's atoms around a guest on a site of Hf next to an interstitial O in monoclinic HfO₂"], "method": "Every value is calculated by DFT, and not measured, in the plane-wave PAW program VASP 6.6.1. The cell has 144 sites, on a lattice from r²SCAN in our DFT code, with one mean-value k-point, a cutoff of 410 eV and the PAW files Hf_sv_GW, O and Zr_sv. The start is the lowest state of this charge in an earlier search of many sites, shapes and spins, in r²SCAN and HSE06. Its relaxation is in the meta-GGA r²SCAN, as a closed shell. That state's bonds, charges and core levels are used to choose at most three atoms, within 5.5 Å of the defect. On that structure, r²SCAN, the screened hybrid HSE06 and the GGA PBEsol give each one's binding energy as the difference of two total energies (ΔSCF), without and with a whole core hole. Its electron leaves the cell, the valence electrons relax, and the atoms and the other core electrons are held. The hole has no spin, and there is no spin–orbit coupling. Such an energy holds a constant of the PAW file, so only its shift is given, from a reference in the same supercell. Our own code aligns each cell with the perfect one by its far atoms' core levels, and takes out the potential of a charged defect's images, as Kumagai and Oba's point charges (Phys. Rev. B 89, 195205) in the crystal's calculated static permittivity. Bader charges are from critic2, with the smooth valence density summed in the whole density's basins, so they can differ from all-electron ones. The warm-ups start from neutral atoms' density, which in a charged cell draws a harmless warning from VASP's mixer (BRMIX).", "definitions": "A positive shift is to a higher binding energy. It's that between two peaks of one sample, with one Fermi level, in the limit of few defects. A defect that moves the Fermi level also moves all the peaks together, which isn't counted. A charged defect's own potential is counted, with no screening by free carriers or by a nearby defect of the other sign. The initial-state part is from the Kohn–Sham core level in the ground state, and the screening part is the rest, which is negative where the electrons screen the hole better than at the reference. The final state is the one that an SCF with a closed shell reached, and there are no satellites, widths or intensities. Few atoms lie beside a dilute defect, so a shift doesn't show that its peak could be seen. A small v is a vacancy.", "lab_check": "This method missed its lab check, whose mark was a mean miss of 25%. On 36 shifts of a host's atom with one or two known bonds changed, r²SCAN's mean miss was 0.63 eV, or 56% of the measured shifts' mean size (59% in HSE06 and 52% in PBEsol). Of the 34 that were measured at 0.3 eV or more, it gave 33 the right sign and 1 almost no shift, but it gave the smaller shift of Si–H in silicon the wrong sign. All are lines of O, C, Si, Ge or As, so no metal's line was checked, and none was measured at a lone defect in a bulk crystal. They are of the same bond at a surface, at an interface or in a film, where its strain, screening and charge differ. Our shift was too large in 13 of the 14 where our defect was charged (mostly O–H), and too small in 15 of the 22 where it was neutral. On 6 shifts between two forms of a guest, mostly in heavily doped or implanted samples, r²SCAN's mean miss was 2.55 eV (89%), with every sign right. Most of that miss is from two shifts in SiO₂ between forms of opposite charge, which it made about 2.5 times too large.", "known_error": "In our tests in r²SCAN, a cell about twice as large moved 35 shifts at 16 charged defects by a mean 0.02 eV (1.5% of their mean size) and at most 0.08, and 12 shifts at 6 neutral ones by a mean 0.04 eV (6%) and at most 0.15, at a deep defect in silicon. A cutoff of 600 eV with harder PAW files for the light elements moved 20 shifts by a mean 0.01 eV (0.7%). Like atoms' core levels in the perfect cells differ by up to 0.04 eV, and mostly by under 0.01, so a shift of under 0.1 eV means little. Searching 61 defects again, with three times the random moves, found a lower state at 7 of their 183 stable charges (4%).", "notes": ["In our tests on a few gas molecules, this PAW file for Hf, with its frozen core, made Hf 4f shifts from the HfO₂ molecule's line about 0.3 eV (19%) larger than all-electron ΔSCF's in PySCF."], "lines": [{"line": "Zr 3d", "atom": "Zr2", "which": "the defect's own Zr", "neighbours_in_r²SCAN": "7 O at 2.05 to 2.41 Å", "Bader_charge_in_r²SCAN_e": 2.66, "against": "the line of Zr_Hf(0) in the same crystal", "shift_eV": {"r²SCAN": 0.61, "HSE06": 0.63, "PBEsol": 0.58}, "agreement_between_methods": "The three methods agree on the sign. They span 0.05 eV, or 8% of their mean size.", "parts_in_r²SCAN_eV": {"initial_state": 0.63, "screening": -0.02}, "alignment_and_images_included_in_r²SCAN_eV": 0.41, "reference_sites_in_r²SCAN": [{"neighbours": "7 O at 2.05 to 2.26 Å", "Bader_charge_e": 2.66}]}, {"line": "O 1s", "atom": "O1", "which": "part of the defect itself, on no site of O's own or sharing one", "neighbours_in_r²SCAN": "2 O at 1.47 to 1.50 Å and 2 Hf at 2.27 to 2.61 Å", "Bader_charge_in_r²SCAN_e": -0.15, "against": "the mean line of O's sites in the perfect crystal", "note": "With the hole the lowest empty level lies only 0.04 eV in r²SCAN and 0.03 eV in PBEsol above the highest filled one, at this k-point, and the far atoms feel only part of the charge that they do of a hole in the perfect crystal (64% in r²SCAN and 52% in PBEsol). So some charge may have fallen towards that hole, or another final state may lie close by, and this shift is less sure.", "shift_eV": {"r²SCAN": 5.48, "HSE06": 6.03, "PBEsol": 5.18}, "agreement_between_methods": "The three methods agree on the sign. They span 0.85 eV, or 15% of their mean size.", "parts_in_r²SCAN_eV": {"initial_state": 6.13, "screening": -0.65}, "alignment_and_images_included_in_r²SCAN_eV": 0.43, "reference_sites_in_r²SCAN": [{"share": 0.5, "neighbours": "4 Hf at 2.14 to 2.25 Å", "Bader_charge_e": -1.35, "shift_from_the_mean_eV": 0.24}, {"share": 0.5, "neighbours": "3 Hf at 2.04 to 2.14 Å", "Bader_charge_e": -1.29, "shift_from_the_mean_eV": -0.24}]}, {"line": "Hf 4f", "atom": "Hf11", "which": "the Hf whose bonds the defect changes most, or one of several such, which is on or near a site of its own, 2.3 Å from the nearest part of the defect", "neighbours_in_r²SCAN": "8 O at 2.04 to 2.27 Å", "Bader_charge_in_r²SCAN_e": 2.62, "against": "the line of Hf in the perfect crystal", "shift_eV": {"r²SCAN": 0.73, "HSE06": 0.8, "PBEsol": 0.65}, "agreement_between_methods": "The three methods agree on the sign. They span 0.15 eV, or 21% of their mean size.", "parts_in_r²SCAN_eV": {"initial_state": 0.75, "screening": -0.02}, "alignment_and_images_included_in_r²SCAN_eV": 0.42, "reference_sites_in_r²SCAN": [{"neighbours": "7 O at 2.04 to 2.25 Å", "Bader_charge_e": 2.65}]}], "structure_in_r²SCAN": {"shape": "One O lies between the sites, with 2 O at 1.47 to 1.50 Å and 2 Hf at 2.27 to 2.61 Å. One Zr lies on a 7-fold site of Hf, with 7 O at 2.05 to 2.41 Å. Those two atoms are 3.03 Å apart.", "largest_force_eV_per_Å": 0.04, "triplet_above_the_closed_shell_at_this_structure_and_k_point_eV": 2.9, "nearest_and_most_shifted_atoms": {"columns": "atom, x, y and z (Å from the defect's middle), Bader charge (e), and initial-state shift (eV; Hf 4f, O 1s and Zr 3d) from its own site in the perfect crystal, or for one of the defect's own atoms from its reference", "rows": ["O1 -0.628 -1.120 -0.802 -0.15 +6.13", "Zr2 0.628 1.120 0.802 +2.66 +0.63", "O3 -0.295 0.242 -1.244 -0.68 +3.82", "O4 -0.674 -2.025 -2.001 -0.71 +3.71", "O5 -0.588 -0.385 1.470 -1.26 +0.51", "O6 1.263 2.536 2.161 -1.34 +0.54", "O7 -1.110 2.149 0.375 -1.30 +0.47", "O8 2.124 -0.051 -0.294 -1.35 +0.67", "O9 1.677 2.601 -0.475 -1.35 +0.42", "O10 1.763 0.019 2.364 -1.35 +0.40", "Hf11 1.327 -1.145 -1.961 +2.62 +0.75", "O12 -1.146 -3.101 0.483 -1.27 +0.37", "Hf13 -2.289 -1.522 1.167 +2.67 +0.43", "O14 -2.958 -0.020 -0.243 -1.34 +0.33", "O15 1.750 -2.594 -0.498 -1.34 +0.43", "O16 -2.501 0.035 -2.869 -1.35 +0.49", "Hf17 -1.443 -1.454 -4.116 +2.65 +0.58", "O18 2.158 -2.639 -3.105 -1.33 +0.65", "O19 2.706 0.044 -2.888 -1.33 +0.60"]}, "references": {"Zr_Hf(0)": "One Zr lies on a 7-fold site of Hf, with 7 O at 2.05 to 2.26 Å."}, "primitive_cell_Å": ["5.1136 0.0000 -0.0068", "0.0000 5.1816 0.0000", "-0.8647 0.0000 5.2237"], "supercell_matrix": [[-1, 2, -1], [1, 2, 1], [2, -1, -1]], "nearest_image_Å": 12.4}, "run_times": ["r²SCAN relaxation in VASP, with core levels and a triplet's single point, 2 runs (144 to 145 atoms): 491 to 674 s each on 16 vCPUs (AMD EPYC, Intel Xeon).", "r²SCAN relaxation of the perfect cell in VASP, with core levels and Bader charges (144 atoms): 341 s on 16 vCPUs (AMD EPYC).", "r²SCAN single point in VASP, and its Bader charges in critic2, 3 runs (144 to 145 atoms): 203 to 274 s each on 16 vCPUs (AMD EPYC, Intel Xeon).", "r²SCAN single points without a core hole and with each, in VASP, from a semilocal warm-up, 4 runs (144 to 145 atoms): 433 to 1,928 s each on 16 vCPUs (AMD EPYC, Intel Xeon).", "HSE06 single point without a core hole, in VASP, from a semilocal warm-up, 3 runs (144 to 145 atoms): 1,096 to 2,188 s each on 16 vCPUs (AMD EPYC, Intel Xeon).", "HSE06 single point with a core hole, in VASP, from a semilocal warm-up, 7 runs (144 to 145 atoms): 1,190 to 2,243 s each on 16 vCPUs (AMD EPYC, Intel Xeon).", "PBEsol single points without a core hole and with each, in VASP, from a semilocal warm-up, 4 runs (144 to 145 atoms): 370 to 819 s each on 16 vCPUs (AMD EPYC).", "PBEsol single point without a core hole, in VASP, from a semilocal warm-up (144 atoms): 222 s on 16 vCPUs (AMD EPYC)."]}